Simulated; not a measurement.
{"property": "hyperfine couplings of a paramagnetic defect, as ESR and ENDOR would see them", "host": "zinc-blende GaAs", "formula": "GaAs", "defect": "B on a site of Ga next to a vacancy of Ga", "symbol": "B_Ga–v_Ga", "charge": 0, "spin_S": "3/2", "method": "Every coupling is calculated by DFT, and not measured, in the plane-wave PAW program VASP 6.6.1 (a patched build), with the tensors as in Szász, Hornos, Marsman and Gali (Phys. Rev. B 88, 075202). Each is under its method's name: the screened hybrid HSE06; DD-PBE0, an unscreened hybrid with a share of 1/ε∞ = 0.086 of exact exchange (with ε∞ from r²SCAN in our DFT code); the meta-GGA r²SCAN; or the GGA PBEsol. With less exact exchange a trapped carrier tends to spread further. The cell has 216 sites, on r²SCAN's lattice from our DFT code, with one mean-value k-point, a cutoff of 400 eV and the PAW files As_GW, B and Ga_GW. The starting structure and the spin came from an earlier search over sites, shapes and spins, in r²SCAN and HSE06 in our DFT code. HSE06 relaxed it at that spin, aiming at forces under 0.05 eV/Å. Each method was then made self-consistent at that one structure and spin, from HSE06's orbitals. To show the one k-point's error, which is probably smaller in the hybrids, PBEsol was also run on a 2×2×2 Monkhorst–Pack mesh. The contact term includes VASP's perturbative term for the core's polarisation at B, which VASP finds with a GGA's potential in every method. It leaves out the frozen core's polarisation at As and Ga. No quadrupole coupling is given for Ga, as the field gradient there depends too much on the PAW file or on spin–orbit coupling. No zero-field splitting is given, since this method can't give one for spins on heavier atoms or on separate anions. The calculation is scalar-relativistic, with no spin–orbit coupling, and so has no g shift and no orbital term. It has no vibrations either. Nuclear spins, moments and abundances are from EasySpin's table, after Stone (IAEA INDC(NDS)-0658 and 0650).", "lab_check": "For nuclei other than transition-metal guests' own, the method passed its check against 73 measured couplings of 45 centres: HSE06's median error in a coupling's size was 7%, with 65 within 30%. DD-PBE0's was 7%, r²SCAN's 10% and PBEsol's 19%. HSE06's median error in 16 measured quadrupole couplings' sizes was 8%, and 58 of 71 centres had the point group of their source's model. Signs weren't checked, and many of the measured values were read from abstracts or from others' tables. Another 8 measured centres have no finished calculation.", "known_error": "In tests in HSE06 on a few centres, the largest coupling of the atom with the most spin changed by up to 7% in a cell twice as large (5 centres, in SiC, AlN, Si₃N₄ and HfO₂), by up to 3% with a higher cutoff and finer grids (9 centres), and by under 1% when relaxed further (10). In the first two of those tests, weaker couplings changed by up to 11% and 6%. All of those were at the Γ point. For five more centres in smaller cells of InGaZnO₄, In₂O₃ and ZnO, three of them at a mean-value point, the higher cutoff and finer grids changed none by over 4%. In narrower gaps the spin reaches further, and the errors are larger: for Se⁺ in Si, in PBEsol, 512 sites on a mesh changed the nearest Si's coupling by about 20%, and a weaker one by over a factor of two. Each PAW file was tested on a few small radicals or free ions, against all-electron X2C in PySCF in the same functional, with the coupling's operator by our own code. Each isotope below has VASP's error in a for the worst test with s-like spin, and for the worst with pure p or d spin, whose a comes from polarisation alone, where there was such a test. Those errors are percentages of the all-electron HSE06 value, and a positive one lies on the side away from zero. With p or d spin, much of r²SCAN's and PBEsol's difference from HSE06 in a is this error in the core's treatment, so b and the atoms' spins compare the functionals more fairly. The field gradients weren't tested in that way. Quadrupole couplings of B, Zn, Ga, Ge and In may be somewhat off. Searching 61 defects again, with three times the random moves, found a lower state at 7 of their 183 stable charges (4%).", "definitions": "Couplings are for H = S·A·I, with the state's whole spin S, and include the sign of the isotope's magnetic moment. The isotropic part a is the contact term. The axial part b is half of the dipolar principal value of largest size, so an axial tensor has a + 2b along its axis and a − b across it. At g = 2, 28.0 MHz splits a line by 1 mT. Vzz is the electric field gradient's principal value of largest size, and η is |Vxx − Vyy|/|Vzz|. In the methods other than HSE06, b and Vzz are from the principal values whose axes lie nearest to HSE06's. An atom's spin is the net spin, in electrons, of all the space that is nearer to it than to any other atom, so a vacancy's is shared among its neighbours. The parts by angular momentum are those within its PAW sphere, which misses much of a diffuse orbital and can take in some of a neighbour's. Places are in Å from the defect's middle. They and the axes are in the Cartesian frame of the primitive cell below. A small v is a vacancy.", "notes": ["Another state, with Sz = 1/2, was relaxed too, and in HSE06 lies 0.01 eV above this one, which is too close to tell which is the ground state. That one has opposed spins, and so is a mixture of spin states, whose own energies usually lie further apart.", "In PBEsol and PBEsol on the mesh a level is partly filled, or a filled one lies above an empty one, so there the state isn't a gapped ground state at this spin."], "structure_in_HSE06": {"in_words": "One B lies on a 4-fold site of Ga, with 4 As at 2.13 to 2.16 Å. A 4-fold site of Ga is empty, 4.05 Å from the B.", "atoms_as_element_x_y_z_spin": ["B 1.43 -1.43 0.00 0.02", "As 0.22 -0.22 -1.25 0.58", "As 2.65 -0.16 1.25 0.00", "As 0.16 -2.65 1.25 0.00", "As 2.67 -2.67 -1.26 0.04", "As -0.17 2.72 1.27 0.36", "As -2.72 0.17 1.27 0.36", "As -2.84 2.84 -1.37 0.57"]}, "spin_on_all_atoms_by_element": {"HSE06": {"As": 2.61, "B": 0.01, "Ga": 0.37}, "DD-PBE0": {"As": 2.55, "B": 0.02, "Ga": 0.43}, "r²SCAN": {"As": 2.6, "B": 0.01, "Ga": 0.39}, "PBEsol": {"As": 2.48, "B": 0.02, "Ga": 0.5}, "PBEsol on the mesh": {"As": 2.47, "B": 0.02, "Ga": 0.5}}, "isotopes": {"¹¹B": {"I": "3/2", "γ/2π_MHz/T": 13.663, "Q_barn": 0.04059, "natural_abundance_percent": 80.1, "tests_on_radicals": {"with s-like spin": {"all_electron_a_in_HSE06_MHz": 375, "VASP's_error_percent": {"HSE06": 1, "r²SCAN": 2, "PBEsol": 4}}, "with pure p spin": {"all_electron_a_in_HSE06_MHz": -22.0, "VASP's_error_percent": {"HSE06": 99, "r²SCAN": -81, "PBEsol": 5}}, "VASP's_error_in_b_in_HSE06_percent": 2}}, "⁷⁵As": {"I": "3/2", "γ/2π_MHz/T": 7.315, "Q_barn": 0.314, "natural_abundance_percent": 100.0, "tests_on_radicals": {"with s-like spin": {"all_electron_a_in_HSE06_MHz": 1127, "VASP's_error_percent": {"HSE06": 2, "r²SCAN": -3, "PBEsol": 3}}, "with pure p spin": {"all_electron_a_in_HSE06_MHz": -25.0, "VASP's_error_percent": {"HSE06": 43, "r²SCAN": 218, "PBEsol": -30}}, "VASP's_error_in_b_in_HSE06_percent": 1}}, "⁶⁹Ga": {"I": "3/2", "γ/2π_MHz/T": 10.248, "Q_barn": 0.171, "natural_abundance_percent": 60.108, "tests_on_radicals": {"with s-like spin": {"all_electron_a_in_HSE06_MHz": 1783, "VASP's_error_percent": {"HSE06": 1, "r²SCAN": -4, "PBEsol": 1}}, "with pure p spin": {"all_electron_a_in_HSE06_MHz": -310, "VASP's_error_percent": {"HSE06": 6, "r²SCAN": 39, "PBEsol": 2}}, "VASP's_error_in_b_in_HSE06_percent": 3}}}, "about_the_shells": "No symmetry was imposed on the runs. The approximate point group has those of the crystal's operations that keep the nearby atoms within 0.07 Å (0.2 Å in a flexible network, if its bonds match), and the main spins and their couplings within 15%, in HSE06 or on a mesh if one was run. Spins and tensors are averaged over it, since the supercell and its k-point often have less symmetry than the defect. Where they split like nuclei by more than that, the group found is too low. A shell is the nuclei of one element that lie about as far from the defect's middle and whose principal values match within about 5% of the largest, by symmetry or by chance. Its values are their mean, and its place, neighbours and axis are those of one of them. Only the defect's own atoms, those with the most spin and the most strongly coupled are given, and none that lies nearly as close to the defect's image in the next cell. The values are for one frozen structure, whose spin can be gathered on fewer atoms than ESR finds. A real centre that hops or tunnels between like distortions shows their average, and one on another of the host's sites may differ.", "approximate_point_group": "Cs", "shells": [{"nucleus": "¹¹B", "count": 1, "role": "the defect's own", "place_Å": "1.43 -1.43 0.00", "from_the_nearest_atom_with_the_most_spin_Å": 2.13, "neighbours": "4 As at 2.13 to 2.16 Å", "spin_on_each_atom": {"HSE06": 0.015, "DD-PBE0": 0.018, "r²SCAN": 0.013, "PBEsol": 0.02, "PBEsol on the mesh": 0.022}, "spin_in_its_sphere_in_HSE06": {"s": -0.001, "p": -0.001}, "isotropic_a_MHz": {"HSE06": -2.22, "DD-PBE0": -1.32, "r²SCAN": -1.34, "PBEsol": -0.42, "PBEsol on the mesh": -0.9}, "core's_part_of_a_in_HSE06_MHz": -0.03, "axial_b_MHz": {"HSE06": 0.56, "DD-PBE0": 0.51, "r²SCAN": 0.53, "PBEsol": 0.42, "PBEsol on the mesh": 0.5}, "principal_values_in_HSE06_MHz": [-2.82, -2.74, -1.11], "axis_of_b_in_HSE06": "0.67 -0.67 0.32", "quadrupole_coupling_eQVzz/h_MHz": {"HSE06": -0.15, "DD-PBE0": -0.19, "r²SCAN": -0.18, "PBEsol": -0.23, "PBEsol on the mesh": -0.25}}, {"nucleus": "⁷⁵As", "count": 2, "place_Å": "-0.17 2.72 1.27", "from_the_nearest_atom_with_the_most_spin_Å": 3.89, "neighbours": "3 Ga at 2.46 Å", "spin_on_each_atom": {"HSE06": 0.359, "DD-PBE0": 0.309, "r²SCAN": 0.315, "PBEsol": 0.265, "PBEsol on the mesh": 0.273}, "spin_in_its_sphere_in_HSE06": {"s": 0.023, "p": 0.179, "d": 0.001}, "isotropic_a_MHz": {"HSE06": 158, "DD-PBE0": 127, "r²SCAN": 145, "PBEsol": 113, "PBEsol on the mesh": 117}, "axial_b_MHz": {"HSE06": 38.0, "DD-PBE0": 31.2, "r²SCAN": 32.9, "PBEsol": 25.2, "PBEsol on the mesh": 25.9}, "principal_values_in_HSE06_MHz": [234, 120, 120], "axis_of_b_in_HSE06": "0.60 0.59 0.53", "quadrupole_coupling_eQVzz/h_MHz": {"HSE06": 53.3, "DD-PBE0": 33.1, "r²SCAN": 32.5, "PBEsol": 17.2, "PBEsol on the mesh": 22.6}, "η_in_HSE06": 0.18}, {"nucleus": "⁷⁵As", "count": 1, "caution": "Some of these results are doubtful; see the notes after them.", "place_Å": "-2.84 2.84 -1.37", "from_the_nearest_atom_with_the_most_spin_Å": 4.33, "neighbours": "3 Ga at 2.45 to 2.46 Å", "spin_on_each_atom": {"HSE06": 0.571, "DD-PBE0": 0.511, "r²SCAN": 0.54, "PBEsol": 0.45, "PBEsol on the mesh": 0.39}, "spin_in_its_sphere_in_HSE06": {"s": 0.02, "p": 0.28}, "isotropic_a_MHz": {"HSE06": 112, "DD-PBE0": 93.6, "r²SCAN": 106, "PBEsol": 93.5, "PBEsol on the mesh": 81.1}, "axial_b_MHz": {"HSE06": 60.6, "DD-PBE0": 53.7, "r²SCAN": 57.8, "PBEsol": 46.3, "PBEsol on the mesh": 39.6}, "principal_values_in_HSE06_MHz": [234, 52.6, 51.0], "axis_of_b_in_HSE06": "0.57 -0.57 0.59", "quadrupole_coupling_eQVzz/h_MHz": {"HSE06": 120, "DD-PBE0": 100, "r²SCAN": 104, "PBEsol": 81.9, "PBEsol on the mesh": 45.6}, "η_in_HSE06": 0.09, "notes_on_the_results": {"caution": ["Between the one k-point and the mesh, PBEsol differs by over a third in this shell's quadrupole coupling, so every method is rough there."]}}, {"nucleus": "⁷⁵As", "count": 1, "role": "the one with the most spin in HSE06", "place_Å": "0.22 -0.22 -1.25", "neighbours": "1 B at 2.13 Å and 2 Ga at 2.49 to 2.50 Å", "spin_on_each_atom": {"HSE06": 0.581, "DD-PBE0": 0.499, "r²SCAN": 0.532, "PBEsol": 0.412, "PBEsol on the mesh": 0.432}, "spin_in_its_sphere_in_HSE06": {"s": 0.016, "p": 0.292}, "isotropic_a_MHz": {"HSE06": 84.5, "DD-PBE0": 62.6, "r²SCAN": 77.5, "PBEsol": 58.9, "PBEsol on the mesh": 60.8}, "axial_b_MHz": {"HSE06": 63.4, "DD-PBE0": 53.9, "r²SCAN": 58.4, "PBEsol": 43.7, "PBEsol on the mesh": 46.1}, "principal_values_in_HSE06_MHz": [211, 23.7, 18.7], "axis_of_b_in_HSE06": "-0.54 0.54 0.65", "quadrupole_coupling_eQVzz/h_MHz": {"HSE06": 81.3, "DD-PBE0": 51.5, "r²SCAN": 56.4, "PBEsol": 27.6, "PBEsol on the mesh": 36.1}, "η_in_HSE06": 0.3}, {"nucleus": "⁷⁵As", "count": 1, "place_Å": "2.67 -2.67 -1.26", "from_the_nearest_atom_with_the_most_spin_Å": 3.47, "neighbours": "1 B at 2.16 Å and 3 Ga at 2.49 Å", "spin_on_each_atom": {"HSE06": 0.041, "DD-PBE0": 0.041, "r²SCAN": 0.042, "PBEsol": 0.039, "PBEsol on the mesh": 0.043}, "spin_in_its_sphere_in_HSE06": {"s": 0.004, "p": 0.023, "d": 0.001}, "isotropic_a_MHz": {"HSE06": 24.2, "DD-PBE0": 22.3, "r²SCAN": 25.7, "PBEsol": 22.6, "PBEsol on the mesh": 23.2}, "axial_b_MHz": {"HSE06": 5.57, "DD-PBE0": 5.34, "r²SCAN": 5.69, "PBEsol": 4.73, "PBEsol on the mesh": 5.2}, "principal_values_in_HSE06_MHz": [35.4, 19.2, 18.2], "axis_of_b_in_HSE06": "0.65 -0.65 -0.39", "quadrupole_coupling_eQVzz/h_MHz": {"HSE06": 36.8, "DD-PBE0": 36.1, "r²SCAN": 37.2, "PBEsol": 30.8, "PBEsol on the mesh": 34.1}, "η_in_HSE06": 0.26}, {"nucleus": "⁷⁵As", "count": 2, "caution": "Some of these results are doubtful; see the notes after them.", "place_Å": "-5.67 2.84 -4.24", "from_the_nearest_atom_with_the_most_spin_Å": 7.27, "neighbours": "4 Ga at 2.45 to 2.47 Å", "spin_on_each_atom": {"HSE06": 0.041, "DD-PBE0": 0.043, "r²SCAN": 0.043, "PBEsol": 0.043, "PBEsol on the mesh": 0.044}, "spin_in_its_sphere_in_HSE06": {"s": 0.002, "p": 0.022}, "isotropic_a_MHz": {"HSE06": 11.4, "DD-PBE0": 10.3, "r²SCAN": 12.7, "PBEsol": 11.3, "PBEsol on the mesh": 8.17}, "axial_b_MHz": {"HSE06": 5.28, "DD-PBE0": 5.36, "r²SCAN": 5.57, "PBEsol": 5.09, "PBEsol on the mesh": 5.29}, "principal_values_in_HSE06_MHz": [22.0, 6.36, 5.85], "axis_of_b_in_HSE06": "0.64 -0.40 0.65", "quadrupole_coupling_eQVzz/h_MHz": {"HSE06": 18.9, "DD-PBE0": 19.3, "r²SCAN": 18.8, "PBEsol": 18.8, "PBEsol on the mesh": 11.0}, "η_in_HSE06": 0.12, "notes_on_the_results": {"caution": ["Between the one k-point and the mesh, PBEsol differs by over a third in this shell's quadrupole coupling, so every method is rough there."]}}, {"nucleus": "⁷⁵As", "count": 1, "caution": "Some of these results are doubtful; see the notes after them.", "place_Å": "-5.68 5.68 -1.42", "from_the_nearest_atom_with_the_most_spin_Å": 8.35, "neighbours": "4 Ga at 2.45 to 2.47 Å", "spin_on_each_atom": {"HSE06": 0.04, "DD-PBE0": 0.042, "r²SCAN": 0.042, "PBEsol": 0.042, "PBEsol on the mesh": 0.043}, "spin_in_its_sphere_in_HSE06": {"s": 0.002, "p": 0.022}, "isotropic_a_MHz": {"HSE06": 9.96, "DD-PBE0": 8.9, "r²SCAN": 11.2, "PBEsol": 9.59, "PBEsol on the mesh": 6.79}, "axial_b_MHz": {"HSE06": 5.16, "DD-PBE0": 5.37, "r²SCAN": 5.5, "PBEsol": 5.21, "PBEsol on the mesh": 5.21}, "principal_values_in_HSE06_MHz": [20.3, 5.0, 4.59], "axis_of_b_in_HSE06": "0.64 -0.64 0.42", "quadrupole_coupling_eQVzz/h_MHz": {"HSE06": 16.9, "DD-PBE0": 17.9, "r²SCAN": 17.1, "PBEsol": 18.0, "PBEsol on the mesh": 9.5}, "η_in_HSE06": 0.12, "notes_on_the_results": {"caution": ["Between the one k-point and the mesh, PBEsol differs by over a third in this shell's quadrupole coupling, so every method is rough there."]}}, {"nucleus": "⁶⁹Ga", "count": 2, "place_Å": "-1.38 -1.42 -2.74", "from_the_nearest_atom_with_the_most_spin_Å": 2.49, "neighbours": "4 As at 2.44 to 2.49 Å", "spin_on_each_atom": {"HSE06": 0.015, "DD-PBE0": 0.017, "r²SCAN": 0.013, "PBEsol": 0.018, "PBEsol on the mesh": 0.019}, "spin_in_its_sphere_in_HSE06": {"s": -0.003, "p": 0.004, "d": 0.009}, "isotropic_a_MHz": {"HSE06": -17.8, "DD-PBE0": -13.8, "r²SCAN": -14.2, "PBEsol": -8.42, "PBEsol on the mesh": -6.93}, "axial_b_MHz": {"HSE06": 1.64, "DD-PBE0": 1.62, "r²SCAN": 1.52, "PBEsol": 1.48, "PBEsol on the mesh": 1.36}, "principal_values_in_HSE06_MHz": [-20.0, -18.9, -14.5], "axis_of_b_in_HSE06": "0.50 0.58 0.64"}], "agreement_between_methods": {"about": "Each is against HSE06. The overlap is 1 − Σ|s − s′|/Σ(|s| + |s′|) over all atoms, and is 1 where their spins are the same. The counts and the mean are over the shells above that have a principal value of 5 MHz or more in HSE06, and the mean is of the changes' sizes, in the principal value whose axis lies nearest to that of HSE06's largest.", "DD-PBE0": {"overlap_of_the_atoms'_spins": 0.92, "shells_with_the_same_sign_of_a": "7 of 7", "same_strongest_shell": false, "mean_change_in_the_largest_principal_value_percent": 12}, "r²SCAN": {"overlap_of_the_atoms'_spins": 0.94, "shells_with_the_same_sign_of_a": "7 of 7", "same_strongest_shell": false, "mean_change_in_the_largest_principal_value_percent": 9}, "PBEsol": {"overlap_of_the_atoms'_spins": 0.84, "shells_with_the_same_sign_of_a": "7 of 7", "same_strongest_shell": false, "mean_change_in_the_largest_principal_value_percent": 21}}, "host_crystal": {"space_group": "F-43m", "primitive_cell_Å": ["2.8340 -2.8341 0.0000", "-2.8340 0.0000 -2.8340", "2.8340 2.8341 0.0000"], "supercell_matrix": [[3, 6, 3], [3, 0, 3], [3, 0, -3]], "nearest_image_Å": 17}, "run_times": ["a rough start in PBEsol or PBEsol+U, an HSE06 relaxation, and the couplings in HSE06 and then in the three other methods, and in PBEsol on a mesh, in VASP (215 atoms): 12,221 s on 32 vCPUs (Intel Xeon).", "a rough start in PBEsol or PBEsol+U and an HSE06 relaxation of the other state, in VASP (215 atoms): 2,135 s on 32 vCPUs (AMD EPYC)."]}